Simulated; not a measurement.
{"property": "capture of carriers at a defect's level", "host": "silicon", "formula": "Si", "space_group": "Fd-3m", "defect": "Al on a site of Si next to a vacancy of Si", "symbol": "Al_Si–v_Si", "level": "(+1/0)", "series": ["Capture at the levels of Al_Si–v_Si in silicon", "Capture at the (+1/0) level of Al_Si in silicon, alone and with a neighbouring defect", "Capture at the (+1/0) level of v_Si in silicon, alone and with a neighbouring defect"], "method": "Every value is calculated by DFT, and not measured, in our plane-wave PAW DFT code. Each is under its method's name: the screened hybrid HSE06; DD-r²SCAN, which is r²SCAN with a share of 1/ε∞ = 0.089 of unscreened exact exchange; the middle-range hybrid HISS; or plain r²SCAN, whose gap is too narrow. The cell has 216 sites, on r²SCAN's lattice, with a shifted 2×2×2 k-mesh and smooth cutoffs centred on 300 eV (HSE06, DD-r²SCAN, HISS and r²SCAN). Each charge's start came from a search of many sites, shapes and spins in r²SCAN and HSE06, on an earlier build. HSE06 relaxed those starts. To find two states that a downhill path joins, one charge's structure is then given the other charge and relaxed. Each method relaxed both states at those spins, and followed each along the line through the minima, with closed shells kept unpolarised. Lower electronic states were searched for at both minima's structures, and not at the other points. The points take a looser SCF tolerance than the default, which moved a test's energy by under 0.2 meV. Where the carrier leaves its orbital on the defect, the difference of the two curves is extended as a straight line. Levels have Kumagai and Oba's correction (Phys. Rev. B 89, 195205), and count from that method's own band edges. Cross-sections follow Alkauskas, Yan and Van de Walle (Phys. Rev. B 90, 075202), on each method's anharmonic curves. All take HSE06's electron–phonon coupling with the bands within 26 meV of the edge, uncorrected for the cell's charge, and a point charge's Sommerfeld factor at HSE06's harmonic mean mass. That analysis is by our own code. There is no spin–orbit coupling, dispersion term, vibrational entropy or narrowing of the gap by vibrations.", "lab_check": {"result": "This kind missed most of the marks that were set before it was compared with measurements. Only its levels passed. The figures are HSE06's, mostly for Si, Ge and GaN, and no gate oxide or silicon nitride was checked.", "levels": "Passed in HSE06 and DD-r²SCAN, and missed in the other two. 55 of 57 were found, and missed by 0.13 eV on average (10% of the gap), and by up to 0.67. DD-r²SCAN's missed by 0.13, HISS's by 0.18 and r²SCAN's by 0.28. Differences within a host missed by 0.14 eV, which is 90% of their mean size, though those over 0.2 eV had the right sign in 93% of pairs. The only three in oxides (Ga₂O₃ and ZnO) were all about 0.4 eV too shallow (34 to 71% of their depth). HSE06's gaps of GaN and AlN are 8% too narrow, and the other hybrids' 5 to 16% too wide. Oxides' gaps may be further off.", "relaxation_energies": "Missed. 20 were too large by 0.17 eV on average (53% of the measured mean), as an offset and not a factor, and the other hybrids' were larger still. In GaN about 0.07 eV of that comes from how the measured ones are defined. Changes within a host were good to 28%, and those over 0.1 eV had the right sign in 96% of pairs. Ten phonon energies were 37% too low, largely as they leave out the ions beyond the cell.", "light": "Missed. All 16 energies were too low, by 0.45 eV on average (17%; DD-r²SCAN's missed by 12% and HISS's by 11%) and by up to 1.3 in ZnO, though changes over 0.2 eV within a host all had the right sign. Ten widths in GaN were within 11% on average, but their order was unreliable.", "cross_sections": "Missed badly. 30 of 44 got a value. The 16 that release under three times their relaxation energy were off by a median factor of 10, and by up to 10⁵. The other 14 were off by a median factor of about 6,000, and by up to 10¹⁰ or more, nearly all too low, as were all 7 at attractive centres.", "barriers": "Missed. The cross-sections' own had a value for only 11, which missed by 0.02 eV on average, or as much as their size. Of the 16 classical barriers on the curves, 8 were under 0.1 eV, and the rest were 0.12 to 2.3 eV. So a high barrier or a small cross-section here doesn't show that the real capture is slow."}, "known_error": "A random sample, of 69 levels of 25 defects, was repeated in HSE06 in a cell about twice as large, at one k-point. In gaps over 2 eV the levels moved by 0.3% of the gap on average, the relaxation energies by 1.5% of their mean and the barriers by 5% of theirs. In narrower gaps those were 1.3%, 7% and 27%, the last mostly in a few cases. Cross-sections typically moved under twofold, but at worst by over 10⁵ (in Ge). By the later, fuller set of those repeats, about one in nine distances between the minima, and one in seven Huang–Rhys factors, moved by 10% or more. Searching 26 crossings in all coordinates changed their barriers by about 20% of their mean, and lowered 5 by over 0.1 eV. In a small cell, VASP's HSE06 repeated 172 sums of the two relaxation energies to 0.3% of their mean in the wider gaps, and to 0.5% in the narrower. In one more it ended in another electronic state, and was 55% higher. A barrier that rests on an extended curve is rough. Searching 61 defects again, with three times the random moves, found a lower state at 7 of their 183 stable charges (4%).", "definitions": "Q is the mass-weighted distance along the straight line from the higher charge's minimum (x = 0) to the lower's (x = 1). A charge's relaxation energy is its energy at the other's structure above its own minimum. Its phonon energy is from the cell's curvature along Q about that minimum, and its Huang–Rhys factor counts the phonons in its relaxation. A barrier on the curves is the least classical energy at which the two states meet, with the carrier at its band's edge. Tunnelling or a crossing off the line can make a real activation energy far lower, and a repulsive centre's field adds to it. Marcus's is (released − λ)²/4λ, for the mean relaxation energy λ, where the two are within twofold. A capture is inverted if it releases more than the final charge's relaxation energy. Light's energies are vertical ones, between the level and that band's edge. They're given where they lie in the gap and both charges keep the carrier on the defect, and don't show that it glows. A width is at half height, for a Gaussian. It takes one vibration along the line for all those in the cell, and so is narrower than they would give wherever soft and stiff ones both take part. A cross-section is for direct capture by many phonons alone, into one final structure, and is the coefficient over √(3kT/m), with the density-of-states mass. It leaves out capture through excited or hydrogen-like states, other vibrations, Auger capture and light, so a real one can be far larger. The carrier is taken to be in its band, though many oxides trap holes by themselves. A host's atom between the sites, with an empty site beside it, has sometimes just swung aside by about 1 Å, with its bonds whole. A small v is a vacancy.", "notes_with_values_in_HSE06_unless_they_name_another_method": ["Some of these results are doubtful; see the notes after them."], "band_gap_eV": {"HSE06": 1.14, "DD-r²SCAN": 1.15, "HISS": 1.42, "r²SCAN": 0.77}, "level_above_valence_band_eV": {"HSE06": 0.22, "DD-r²SCAN": 0.18, "HISS": 0.34, "r²SCAN": 0.02}, "distance_between_the_minima_u½Å": {"HSE06": 2.95, "DD-r²SCAN": 3.08, "HISS": 1.22, "r²SCAN": 0.51}, "longest_move_of_an_atom_Å": {"HSE06": 0.41, "DD-r²SCAN": 0.45, "HISS": 0.1, "r²SCAN": 0.03}, "states": [{"charge": 1, "net_spin_μB": 0, "structure_in_HSE06": "One Al lies on a 4-fold site of Si, with 3 Si at 2.46 Å. A 4-fold site of Si is empty, 2.13 Å from the Al.", "relaxation_energy_eV": {"HSE06": 0.09, "DD-r²SCAN": 0.06, "HISS": 0.08, "r²SCAN": 0.02}, "phonon_energy_meV": {"HSE06": 11, "DD-r²SCAN": 9, "HISS": 21, "r²SCAN": 26}, "Huang_Rhys_factor": {"HSE06": 8.8, "DD-r²SCAN": 7.0, "HISS": 3.8, "r²SCAN": 0.8}}, {"charge": 0, "net_spin_μB": 1, "structure_in_HSE06": "One Al lies 0.64 Å from a 4-fold site of Si, with 5 Si at 2.51 to 3.17 Å. A 4-fold site of Si is empty, 1.72 Å from the Al.", "relaxation_energy_eV": {"HSE06": 0.12, "DD-r²SCAN": 0.1, "HISS": 0.08, "r²SCAN": 0.02}, "phonon_energy_meV": {"HSE06": 11, "DD-r²SCAN": 9, "HISS": 22, "r²SCAN": 26}, "Huang_Rhys_factor": {"HSE06": 11.0, "DD-r²SCAN": 11.0, "HISS": 3.9, "r²SCAN": 0.79}}], "electron_capture": {"reaction": "Al_Si–v_Si(+1) + e⁻ → Al_Si–v_Si(0)", "centre": "attractive", "energy_released_eV": {"HSE06": 0.91, "DD-r²SCAN": 0.97, "HISS": 1.08, "r²SCAN": 0.75}, "barrier_rests_on_an_extended_curve_in": "HSE06, DD-r²SCAN and r²SCAN", "barrier_on_the_curves_eV": {"HSE06": 2.15, "DD-r²SCAN": "over 1.4", "HISS": "over 2.5", "r²SCAN": "over 2.5"}, "Marcus's_barrier_eV": {"HSE06": 1.48, "DD-r²SCAN": 2.4, "HISS": "over 2.5", "r²SCAN": "over 2.5"}, "emitted_light_eV": {"HSE06": 0.79, "DD-r²SCAN": 0.87, "HISS": 0.99, "r²SCAN": 0.73}, "its_width_at_0_K_eV": {"HSE06": 0.09, "DD-r²SCAN": 0.08, "HISS": 0.1, "r²SCAN": 0.05}, "absorbed_light_that_frees_the_carrier_eV": {"HSE06": 1.01, "DD-r²SCAN": 1.03, "HISS": 1.16}, "doubts_on_the_cross_section": "In HSE06 the capture releases over three times its relaxation energy, where one vibration gives far too little, and other routes usually take over. An attractive centre often captures much faster through its hydrogen-like states.", "direct_multiphonon_cross_section_at_300_K_cm²": {"HSE06": "under 1e-24"}, "in_HSE06": {"coupling_eV_per_u½Å": 0.005, "coupling_taken_at": "Al_Si–v_Si(0)", "Sommerfeld_factor_at_300_K": 7.4}}, "hole_capture": {"reaction": "Al_Si–v_Si(0) + h⁺ → Al_Si–v_Si(+1)", "centre": "neutral", "energy_released_eV": {"HSE06": 0.22, "DD-r²SCAN": 0.18, "HISS": 0.34, "r²SCAN": 0.02}, "barrier_on_the_curves_eV": {"HSE06": 0.21, "DD-r²SCAN": 0.28, "HISS": 0.25, "r²SCAN": 0.0}, "Marcus's_barrier_eV": {"HSE06": 0.03, "DD-r²SCAN": 0.03, "HISS": 0.2, "r²SCAN": 0.0}, "emitted_light_eV": {"HSE06": 0.13, "DD-r²SCAN": 0.12, "HISS": 0.26}, "its_width_at_0_K_eV": {"HSE06": 0.06, "DD-r²SCAN": 0.04, "HISS": 0.1}, "absorbed_light_that_frees_the_carrier_eV": {"HSE06": 0.35, "DD-r²SCAN": 0.28, "HISS": 0.43}, "no_cross_section": "No usable electron–phonon coupling was obtained."}, "agreement_between_methods": {"the_level_lies": {"in the gap's lower half": "HSE06, DD-r²SCAN, HISS and r²SCAN"}, "the_lower_barrier_on_the_curves_is": {"the hole's": "HSE06, HISS and r²SCAN"}, "the_electron's_capture_is": {"inverted": "HSE06, DD-r²SCAN, HISS and r²SCAN"}, "the_hole's_capture_is": {"inverted": "HSE06, DD-r²SCAN and HISS", "not inverted": "r²SCAN"}, "range_of_λ_among_the_hybrids_as_percent_of_its_mean": 30}, "atoms_in_HSE06": {"orbital_that_takes_the_carrier": "By Löwdin's projections at x = 0.5 and one k-point, which can make like atoms differ, it has 32% on Si3 (mostly p) and 16% on Si2 (mostly p), and 14% on the half of the atoms that is furthest from the defect.", "bonds_and_near_distances_that_change_most_Å_from_+1_to_0": ["Si2–Al1 3.631 → 3.168", "Si1–Al1 3.628 → 3.168", "Si3–Al1 3.635 → 3.272", "Si5–Al1 2.456 → 2.548", "Si6–Al1 2.456 → 2.548", "Si4–Al1 2.455 → 2.515", "Si8–Si2 2.358 → 2.389", "Si7–Si1 2.359 → 2.389", "Si10–Si9 2.385 → 2.360"], "shortest_distances_between_a_vacancy's_neighbours_Å": ["Si–Al 3.63 → 3.17 (3.85 in the perfect crystal)", "Si–Al 3.63 → 3.17 (3.85 in the perfect crystal)", "Si–Al 3.64 → 3.27 (3.85 in the perfect crystal)", "Si–Si 3.82 → 3.60 (3.85 in the perfect crystal)", "Si–Si 3.82 → 3.75 (3.85 in the perfect crystal)", "Si–Si 3.82 → 3.75 (3.85 in the perfect crystal)"], "columns": "atom | place at x = 0, in Å from the defect's middle | move to x = 1, in Å | moments at x = 0 and 1, in μB", "nearest_atoms": ["Al1 | -0.61 -0.61 -0.61 | 0.22 0.22 0.27 | 0.00 0.02", "Si1 | -0.75 1.95 1.95 | 0.02 -0.13 -0.06 | 0.00 0.09", "Si2 | 1.95 -0.75 1.95 | -0.13 0.02 -0.06 | 0.00 0.09", "Si3 | 1.95 1.95 -0.75 | -0.06 -0.06 -0.03 | 0.00 0.34", "Si4 | -2.09 -2.09 0.69 | 0.06 0.06 -0.02 | 0.00 0.03", "Si5 | -2.09 0.69 -2.09 | 0.08 -0.03 0.07 | 0.00 0.01", "Si6 | 0.69 -2.09 -2.09 | -0.03 0.08 0.07 | 0.00 0.01", "Si7 | 0.63 3.30 3.30 | -0.02 -0.05 -0.04 | 0.00 0.01", "Si8 | 3.31 0.63 3.30 | -0.05 -0.02 -0.04 | 0.00 0.01", "Si9 | 3.32 0.58 -2.10 | 0.02 0.04 -0.03 | 0.00 0.04", "Si10 | 4.69 1.98 -3.46 | 0.02 0.00 -0.02 | 0.00 0.03"]}, "curves_in_HSE06": {"columns": "x | Q in u½Å | the cell's energy in eV above its own minimum, of Al_Si–v_Si(+1) | of Al_Si–v_Si(0). Brackets mark a point that the curve leaves out, as one charge's electrons are changing their state there or before it, and a dash one that wasn't obtained.", "points": ["-2.94 | -8.67 | 1.861 | –", "-2.21 | -6.50 | 0.929 | –", "-1.47 | -4.33 | 0.357 | –", "-0.74 | -2.17 | 0.076 | (0.319)", "0.00 | 0.00 | 0.000 | 0.125", "0.25 | 0.74 | 0.007 | 0.070", "0.50 | 1.47 | 0.026 | 0.031", "0.75 | 2.21 | 0.056 | 0.008", "1.00 | 2.95 | 0.094 | 0.000", "1.74 | 5.11 | 0.272 | 0.082", "2.47 | 7.28 | 0.736 | 0.474", "3.18 | 9.37 | (2.094) | 1.764", "3.43 | 10.11 | – | 2.652"]}, "host_crystal": {"primitive_cell_Å": ["0.0000 2.7221 -2.7221", "-2.7221 -2.7221 0.0000", "0.0000 2.7221 2.7221"], "supercell_matrix": [[-3, -6, -3], [-3, 0, 3], [-3, 0, -3]], "nearest_image_Å": 16.3, "means_over_directions_in_HSE06": {"optical_permittivity": 11.22, "static_permittivity": 11.2}, "masses_of_one_band_and_valley_in_HSE06": {"electron": {"density_of_states": 0.32, "harmonic_mean": 0.26}, "hole": {"density_of_states": 0.57, "harmonic_mean": 0.22}}}, "notes_on_the_results": {"notes_with_values_in_HSE06_unless_they_name_another_method": ["In HISS and r²SCAN an atom ended over 0.25 Å from its start, so the values are for another structure than HSE06's."]}, "run_times": ["HSE06 relaxation and search for lower electronic states in our DFT code, 3 runs (215 atoms): 31 to 66 s each on one H200.", "HSE06 in our DFT code: both charges' relaxations, the points of both curves, and the searches for lower electronic states (215 atoms): 279 s on one H200.", "HSE06 relaxation of the perfect supercell, and band edges in the primitive cell, in our DFT code (216 atoms): 23 s on one H200.", "HSE06 electron–phonon couplings with the band edges in our DFT code (215 atoms): 152 s on one H200.", "DD-r²SCAN in our DFT code: both charges' relaxations, the points of both curves, and the searches for lower electronic states (215 atoms): 417 s on one H200.", "DD-r²SCAN relaxation of the perfect supercell, and band edges in the primitive cell, in our DFT code (216 atoms): 19 s on one H200.", "HISS in our DFT code: both charges' relaxations, the points of both curves, and the searches for lower electronic states (215 atoms): 348 s on one H200.", "HISS relaxation of the perfect supercell, and band edges in the primitive cell, in our DFT code (216 atoms): 29 s on one H100.", "r²SCAN in our DFT code: both charges' relaxations, the points of both curves, and the searches for lower electronic states (215 atoms): 2,229 s on 32 vCPUs (AMD EPYC).", "r²SCAN relaxation of the perfect supercell, and band edges in the primitive cell, in our DFT code (216 atoms): 36 s on 32 vCPUs (AMD EPYC)."]}